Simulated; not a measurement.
{"formula": "ZrRhIrAl", "space_group": "F-43m", "property": "orbital make-up of the electronic states", "method": {"name": "r²SCAN, with Löwdin's projections of the states", "program": "our DFT code", "known_error": "In our tests on 61 crystals, our DFT code and VASP agreed within 0.05 eV on a centre and 1 point on a share nine times in ten, but another choice of orbitals often changes a share by 10 to 60% of itself, and typically moves a centre by 0.1 eV, or by 0.3 for an early metal's d and 0.7 for a metal's p."}, "notes": ["Our DFT code projects the states on free atoms' orbitals, made orthogonal by Löwdin's method, and our own script averages over energy, so counts and shares are approximate.", "A shell's centre is the mean energy of the middle 80% of its filled states, over all its element's atoms, and its marks are the means around their 10% and 90% points. Its count includes its share of the bonds, so a formally empty shell has one too.", "Energies are from the Fermi level, and states are counted down to −12 eV, or −17 for Zr 4d and Al 3p. A shell may have gaps between its marks, so its centre is a mean and needn't be a level. Weight in a distant band can pull a mark far out, and the centre too.", "Densities of states are of both spins, and are converged to about 5%, except beside narrow peaks and in dips. Those at the Fermi level are averaged over about 0.1 eV, so beside a steep edge they take in its tail.", "The rest of the states lies in shells that aren't named, such as most elements' outer s, or in no orbital, as between the atoms. Most metals' empty p shells aren't projected on, so their neighbours' counts and shares take in part of that weight.", "These states are calculated without spin–orbit coupling, which would split Ir 5d."], "caution": "The crystal's structure or ground state is in some doubt; see the notes after the results.", "values": {"filled_shells": {"Zr 4d": {"electrons_per_atom": 2.9, "centre_eV": -3.81, "lower_mark_eV": -6.3, "upper_mark_eV": -1.4}, "Rh 4d": {"electrons_per_atom": 8.4, "centre_eV": -3.29, "lower_mark_eV": -5.2, "upper_mark_eV": -1.6}, "Ir 5d": {"electrons_per_atom": 8.0, "centre_eV": -3.61, "lower_mark_eV": -5.4, "upper_mark_eV": -1.9}, "Al 3p": {"electrons_per_atom": 2.2, "centre_eV": -4.17, "lower_mark_eV": -6.3, "upper_mark_eV": -1.3}}, "states_at_the_fermi_level_per_eV_per_atom": 0.65, "mean_states_per_eV_per_atom_in_ranges_from_the_fermi_level": {"−1.5 to 0 eV": 0.27, "−0.3 to 0 eV": 0.56, "0 to 0.3 eV": 0.65, "0 to 1.5 eV": 0.61}, "shares_at_the_fermi_level_percent": {"Rh 4d": 41, "Ir 5d": 23, "Zr 4d": 16, "Al 3p": 10, "the rest": 10}, "states_at_the_fermi_level_per_eV_per_atom_of_its_element": {"Zr 4d": 0.41, "Rh 4d": 1.07, "Ir 5d": 0.6, "Al 3p": 0.27}}, "structure": {"cell": {"a": 6.317}, "sites": [["Zr", "4a", 0, 0, 0], ["Rh", "4c", 0.25, 0.25, 0.25], ["Ir", "4d", 0.75, 0.75, 0.75], ["Al", "4b", 0.5, 0.5, 0.5]], "relaxed_in": "r²SCAN", "starting_structure": "a calculated one from the Alexandria database"}, "ground_state": {"method": "r²SCAN", "program": "our DFT code", "energy_above_hull_meV_per_atom": 66, "magnetic_order": "ferromagnetic", "kind_of_order_is_decided_in_this_method": false}, "notes_on_the_results": {"notes": ["Within 1.5 eV of the Fermi level the density of states, per eV and atom and averaged over about 0.1 eV, is highest (0.71) at +0.90 eV. Within 1.5 eV of the Fermi level it is lowest (0.045) at −0.75 eV.", "The remaining notes are on the crystal's structure and ground state.", "The magnetic order is undecided, since the lowest states are too close to rank with confidence. DFT often gives a metal weak moments that the real one lacks, so this one's may not be real."]}, "run_times": {"this_property": ["Our DFT code, r²SCAN single point with density of states (4 atoms, 10×10×10 k-mesh, 18×18×18 k-mesh for the density of states, spin-polarised): 81 s on 4 vCPUs (Intel Xeon)."]}}